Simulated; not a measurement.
{"material": "amorphous Al₁O₀.₃₃N₀.₇₈ on Si", "family": "amorphous insulators on silicon, germanium and other cubic channels", "design": {"channel": "Si", "host": "Al", "guest": null, "share": 0.3, "nitrogen": 0.7}, "what": "one periodic stack of amorphous Al₁O₀.₃₃N₀.₇₈ and Si(001), with two interfaces", "formula": "Al74N66O28Si88", "method": "A stack is periodic, with two abrupt interfaces on Si(001), and has no native oxide, interlayer, hydrogen or fixed charge. The insulator has just enough extra anions to take the electrons of the faces' cut bonds. The insulator was melted and quenched between the faces by the learned potential PET-MAD, with every mass set to 25 u, under restraints that keep the channel whole, its back bonds free of anions, the anions apart and the film unpolarised. Then r²SCAN relaxed it for up to about eight steps at one k-point, with the channel's inner planes held, and lined up the two sides by the potentials at their atoms. The insulator's edges are medians over 6 cells of the glass alone, which PET-MAD quenched and r²SCAN relaxed. They are from PBE0 with 1/ε∞ of exact exchange, in one snapshot of PET-MAD's zero-point and 300 K vibrations. The channel's edges are HSE06's at r²SCAN's lattice, with the valence edge raised as spin–orbit coupling raises r²SCAN's. The code is our DFT code, but for the channel's lattice and spin–orbit shift and the glass's ε∞, which are VASP's.", "check_against_measurements": {"summary": "This method failed its check, against internal photoemission from one group on 12 channels and photoemission from seven groups on silicon. Between channels, a change in the insulator's conduction edge over the channel's valence edge was 0.68 eV off (root mean square), where 0.5 was allowed and predicting no change gives 0.70. A change of insulator was 0.69 eV off for electrons, against 0.64, and 0.87 for holes, against 0.92. Without silica, both were about twice as far off as predicting no change. Against internal photoemission, the conduction edges of insulators other than silica lay 0.5 eV too low on silicon, on average, and 0.5 eV too high on germanium. Barriers for holes were 0.7 eV too high on average, and Al₂O₃'s and HfO₂'s on silicon 0.9 to 2.3 eV too high. Nine of the alloy channels weren't compared, SiGe among them. The channel's gap, which the barrier for electrons subtracts, is unchecked, as are the density, the permittivity and the bonds.", "properties": {}}, "caveats": ["The potential feels no long-range field, and it sets where the ions near the interface end up, and so the interface's dipole. Melting eight pairs again in r²SCAN moved their mean barriers by up to 0.7 eV, and the standard errors leave that out.", "A stack has a gap if r²SCAN gives it over 0.3 eV at its one k-point. The others are averaged in, and the mean is unsound if they are the majority.", "By our own rule, a cell is partly crystallised if its cations' strongest Bragg peak is over half a perfect crystal's. Glassy ones have 0.15 to 0.4 of it, and some lie between.", "The hybrid's gaps of these glasses can miss those of real films by about 2 eV either way. Silica's is 9.9 eV against a measured 8.9 (Afanas'ev and Stesmans, 2000)."], "why_null": "On silicon, melts by this potential put the conduction edges of Al₂O₃, AlN and ZrO₂ 0.9 to 1.7 eV below those from internal photoemission, so such melts' barriers are left null where the cations are mostly Al or mostly Zr.", "against_photoemission": "This very pair wasn't compared. In the check's AlN on Si, the insulator's conduction edge over the channel's valence edge is 1.70 eV below one group's measured value, and the barrier for holes is 0.53 eV below what follows from that group's gap of the insulator. Nitrogen moves the valence edge, and this design may miss by another amount.", "this_stack": {"electron_barrier_ev": null, "hole_barrier_ev": null, "r2scan_gap_at_one_k_point_ev": 0.073}, "mean_of_all_stacks": {"electron_barrier_ev": null, "hole_barrier_ev": null, "percent_with_a_gap": 60.0}, "partly_crystallised": false, "strongest_bragg_peak_of_the_cations": 0.14, "mean_atom_of_the_channel_faces": {"bonds_to_insulator_anions": 1.812, "bonds_to_insulator_cations": 0.375, "bonds_along_the_face": 0.125, "share_with_under_four_bonds": 0.062}, "largest_force_left_ev_angstrom": 0.053, "quench_ps": 13.8, "structure_from_learned_potential": {"lattice_angstrom": [[10.88, 0.0, 0.0], [0.0, 10.88, 0.0], [0.0, 0.0, 32.46]], "sites_fractional": [["Si", 0.0108, 0.0138, 0.428], ["Si", 0.2211, 0.2331, 0.4175], ["Si", 0.9799, 0.4763, 0.412], ["Si", 0.2801, 0.8061, 0.4319], ["Si", 0.4913, 0.9992, 0.4235], ["Si", 0.7551, 0.3026, 0.429], ["Si", 0.5172, 0.5339, 0.4153], ["Si", 0.7256, 0.7448, 0.4223], ["Si", 0.1207, 0.3694, 0.372], ["Si", 0.3771, 0.1293, 0.3783], ["Si", 0.1297, 0.8857, 0.3809], ["Si", 0.368, 0.6475, 0.3807], ["Si", 0.6264, 0.386, 0.3761], ["Si", 0.8634, 0.1306, 0.3862], ["Si", 0.6186, 0.882, 0.3783], ["Si", 0.8759, 0.6386, 0.3783], ["Si", 0.9904, 0.2399, 0.3359], ["Si", 0.252, 0.0039, 0.3359], ["Si", 0.008, 0.7563, 0.337], ["Si", 0.2521, 0.5071, 0.337], ["Si", 0.5031, 0.2528, 0.3363], ["Si", 0.7505, 0.0053, 0.3383], ["Si", 0.4991, 0.7538, 0.3355], ["Si", 0.7561, 0.5067, 0.3352], ["Si", 0.125, 0.125, 0.2933], ["Si", 0.375, 0.375, 0.2933], ["Si", 0.125, 0.625, 0.2933], ["Si", 0.375, 0.875, 0.2933], ["Si", 0.625, 0.125, 0.2933], ["Si", 0.875, 0.375, 0.2933], ["Si", 0.625, 0.625, 0.2933], ["Si", 0.875, 0.875, 0.2933], ["Si", 0.0, 0.0, 0.2514], ["Si", 0.25, 0.25, 0.2514], ["Si", 0.0, 0.5, 0.2514], ["Si", 0.25, 0.75, 0.2514], ["Si", 0.5, 0.0, 0.2514], ["Si", 0.75, 0.25, 0.2514], ["Si", 0.5, 0.5, 0.2514], ["Si", 0.75, 0.75, 0.2514], ["Si", 0.125, 0.375, 0.2095], ["Si", 0.375, 0.125, 0.2095], ["Si", 0.125, 0.875, 0.2095], ["Si", 0.375, 0.625, 0.2095], ["Si", 0.625, 0.375, 0.2095], ["Si", 0.875, 0.125, 0.2095], ["Si", 0.625, 0.875, 0.2095], ["Si", 0.875, 0.625, 0.2095], ["Si", 0.0, 0.25, 0.1676], ["Si", 0.25, 0.0, 0.1676], ["Si", 0.0, 0.75, 0.1676], ["Si", 0.25, 0.5, 0.1676], ["Si", 0.5, 0.25, 0.1676], ["Si", 0.75, 0.0, 0.1676], ["Si", 0.5, 0.75, 0.1676], ["Si", 0.75, 0.5, 0.1676], ["Si", 0.125, 0.125, 0.1257], ["Si", 0.375, 0.375, 0.1257], ["Si", 0.125, 0.625, 0.1257], ["Si", 0.375, 0.875, 0.1257], ["Si", 0.625, 0.125, 0.1257], ["Si", 0.875, 0.375, 0.1257], ["Si", 0.625, 0.625, 0.1257], ["Si", 0.875, 0.875, 0.1257], ["Si", 0.0, 0.9976, 0.082], ["Si", 0.2518, 0.2543, 0.085], ["Si", 0.9916, 0.5082, 0.0846], ["Si", 0.2519, 0.7519, 0.0818], ["Si", 0.501, 0.9982, 0.0852], ["Si", 0.7505, 0.2527, 0.085], ["Si", 0.489, 0.5116, 0.0828], ["Si", 0.7548, 0.751, 0.0807], ["Si", 0.1317, 0.3952, 0.0476], ["Si", 0.3797, 0.1268, 0.0453], ["Si", 0.1281, 0.8726, 0.0383], ["Si", 0.3774, 0.6428, 0.0343], ["Si", 0.6215, 0.383, 0.0475], ["Si", 0.8774, 0.1333, 0.0421], ["Si", 0.6244, 0.8808, 0.0419], ["Si", 0.8816, 0.6262, 0.0352], ["Si", 0.032, 0.2507, 0.0077], ["Si", 0.2406, 0.0289, 0.0023], ["Si", 0.055, 0.7095, 0.9934], ["Si", 0.2131, 0.5391, 0.9991], ["Si", 0.5166, 0.2422, 0.0051], ["Si", 0.7329, 0.0243, 0.0012], ["Si", 0.5347, 0.7538, 0.9892], ["Si", 0.7165, 0.5175, 0.0002], ["Al", 0.3339, 0.4132, 0.4842], ["O", 0.2261, 0.5181, 0.5111], ["Al", 0.8754, 0.9299, 0.8437], ["N", 0.9236, 0.9205, 0.7225], ["O", 0.6829, 0.8688, 0.7154], ["O", 0.6448, 0.2015, 0.8387], ["O", 0.6448, 0.6065, 0.7201], ["Al", 0.7253, 0.6315, 0.621], ["Al", 0.2596, 0.2575, 0.6148], ["O", 0.5912, 0.0057, 0.6044], ["O", 0.3777, 0.3698, 0.8821], ["Al", 0.073, 0.1143, 0.8637], ["Al", 0.1037, 0.257, 0.6949], ["Al", 0.637, 0.5686, 0.9236], ["Al", 0.5153, 0.8244, 0.7925], ["N", 0.2269, 0.0147, 0.5223], ["N", 0.7353, 0.7017, 0.9017], ["Al", 0.8106, 0.4149, 0.5726], ["Al", 0.3013, 0.0118, 0.662], ["Al", 0.9465, 0.4417, 0.4917], ["N", 0.5947, 0.5117, 0.637], ["N", 0.7645, 0.793, 0.4688], ["N", 0.7334, 0.4343, 0.9542], ["N", 0.3351, 0.5994, 0.8337], ["Al", 0.5668, 0.4499, 0.5037], ["N", 0.4232, 0.3918, 0.5336], ["Al", 0.4168, 0.0292, 0.7292], ["Al", 0.3918, 0.4178, 0.9352], ["Al", 0.9412, 0.4619, 0.8423], ["Al", 0.0942, 0.5697, 0.719], ["O", 0.0755, 0.5098, 0.8135], ["Al", 0.012, 0.7459, 0.6496], ["Al", 0.39, 0.9632, 0.5109], ["Al", 0.1947, 0.1369, 0.486], ["N", 0.3083, 0.5806, 0.6586], ["Al", 0.2365, 0.5021, 0.8011], ["Al", 0.6007, 0.0017, 0.5492], ["O", 0.897, 0.3438, 0.6145], ["Al", 0.6019, 0.1193, 0.4776], ["N", 0.8306, 0.7059, 0.6622], ["N", 0.2973, 0.9136, 0.7113], ["Al", 0.8, 0.1997, 0.8575], ["Al", 0.6844, 0.8608, 0.9209], ["N", 0.6276, 0.4916, 0.8633], ["Al", 0.8528, 0.0501, 0.9202], ["Al", 0.2194, 0.7374, 0.5844], ["Al", 0.6309, 0.0918, 0.6506], ["N", 0.2633, 0.2759, 0.4668], ["O", 0.6302, 0.6284, 0.426], ["Al", 0.6145, 0.4298, 0.6899], ["Al", 0.9212, 0.207, 0.7893], ["N", 0.744, 0.9788, 0.8778], ["N", 0.7997, 0.2209, 0.9149], ["N", 0.4884, 0.8641, 0.547], ["Al", 0.7088, 0.6361, 0.8465], ["Al", 0.4516, 0.6145, 0.6294], ["Al", 0.9501, 0.0862, 0.7239], ["N", 0.6647, 0.3143, 0.5638], ["N", 0.1245, 0.1186, 0.4357], ["Al", 0.9054, 0.6746, 0.8902], ["N", 0.2184, 0.1184, 0.8356], ["Al", 0.4513, 0.5156, 0.864], ["Al", 0.3011, 0.4841, 0.5585], ["Al", 0.5187, 0.8572, 0.6075], ["Al", 0.0213, 0.2886, 0.5802], ["Al", 0.8722, 0.3732, 0.9302], ["O", 0.8202, 0.1118, 0.7579], ["N", 0.4768, 0.0686, 0.6776], ["O", 0.6076, 0.6945, 0.8075], ["O", 0.8301, 0.5712, 0.5853], ["Al", 0.3014, 0.7485, 0.6808], ["Al", 0.5619, 0.7582, 0.7044], ["Al", 0.5288, 0.6941, 0.5474], ["Al", 0.8355, 0.9149, 0.5006], ["N", 0.1333, 0.7618, 0.7865], ["Al", 0.322, 0.9845, 0.8455], ["O", 0.6181, 0.7293, 0.5956], ["Al", 0.1487, 0.9853, 0.575], ["N", 0.8439, 0.3338, 0.8221], ["Al", 0.6025, 0.0385, 0.8464], ["Al", 0.7847, 0.6765, 0.51], ["Al", 0.7679, 0.2264, 0.5238], ["N", 0.3783, 0.1566, 0.7596], ["N", 0.4886, 0.1084, 0.523], ["Al", 0.3023, 0.4695, 0.7006], ["N", 0.8731, 0.3988, 0.4418], ["O", 0.643, 0.1548, 0.9884], ["O", 0.6148, 0.9578, 0.7939], ["O", 0.2374, 0.5382, 0.7466], ["O", 0.2571, 0.9255, 0.616], ["Al", 0.5891, 0.3496, 0.6147], ["N", 0.0843, 0.6493, 0.6087], ["N", 0.4322, 0.2658, 0.6118], ["Al", 0.4313, 0.3183, 0.7645], ["O", 0.9699, 0.8209, 0.8733], ["N", 0.1891, 0.7582, 0.471], ["Al", 0.2836, 0.2713, 0.8539], ["O", 0.9965, 0.3291, 0.9642], ["N", 0.7834, 0.9521, 0.9595], ["Al", 0.9493, 0.063, 0.6346], ["N", 0.6262, 0.6301, 0.9812], ["Al", 0.8314, 0.303, 0.6638], ["N", 0.2383, 0.4578, 0.9548], ["N", 0.9306, 0.1024, 0.836], ["Al", 0.1185, 0.8834, 0.501], ["N", 0.5585, 0.4217, 0.7811], ["O", 0.9777, 0.9027, 0.6398], ["N", 0.7358, 0.0515, 0.5175], ["O", 0.7814, 0.0203, 0.6519], ["Al", 0.2842, 0.8135, 0.7591], ["Al", 0.264, 0.7531, 0.8358], ["N", 0.2455, 0.8575, 0.8818], ["N", 0.6619, 0.263, 0.6587], ["O", 0.8455, 0.7997, 0.5441], ["N", 0.9136, 0.3279, 0.5339], ["N", 0.1033, 0.825, 0.5545], ["N", 0.9837, 0.9582, 0.4768], ["N", 0.3869, 0.9107, 0.4532], ["N", 0.9539, 0.1846, 0.6769], ["N", 0.4661, 0.4719, 0.4582], ["O", 0.0725, 0.4979, 0.4525], ["Al", 0.8152, 0.5983, 0.7084], ["N", 0.8732, 0.6156, 0.8362], ["Al", 0.993, 0.6527, 0.7979], ["N", 0.138, 0.1486, 0.9924], ["N", 0.9479, 0.6304, 0.7427], ["Al", 0.6578, 0.2758, 0.9443], ["Al", 0.1606, 0.1161, 0.9379], ["N", 0.0592, 0.1236, 0.5927], ["Al", 0.4213, 0.231, 0.6723], ["N", 0.6797, 0.2745, 0.4755], ["N", 0.0675, 0.1924, 0.7527], ["N", 0.5219, 0.8394, 0.9454], ["N", 0.2831, 0.0052, 0.9526], ["Al", 0.6619, 0.3701, 0.8229], ["N", 0.442, 0.3726, 0.7058], ["Al", 0.2225, 0.188, 0.7809], ["Al", 0.5467, 0.5882, 0.7684], ["N", 0.4479, 0.7248, 0.746], ["N", 0.369, 0.639, 0.5768], ["N", 0.4663, 0.7748, 0.6559], ["N", 0.3598, 0.8731, 0.8053], ["N", 0.2455, 0.1829, 0.6663], ["Al", 0.1156, 0.617, 0.4866], ["O", 0.4705, 0.5531, 0.9191], ["N", 0.0323, 0.0332, 0.9127], ["Al", 0.8228, 0.8777, 0.6778], ["N", 0.4617, 0.0135, 0.8751], ["Al", 0.4828, 0.25, 0.5542], ["O", 0.8448, 0.8562, 0.7984], ["Al", 0.1569, 0.5109, 0.6344], ["Al", 0.1084, 0.3985, 0.9264], ["Al", 0.0298, 0.7973, 0.7377], ["O", 0.7898, 0.4376, 0.6948], ["Al", 0.9723, 0.6979, 0.5616], ["N", 0.4935, 0.3038, 0.9582], ["Al", 0.3949, 0.9231, 0.9187], ["N", 0.177, 0.3882, 0.5919], ["N", 0.9758, 0.4734, 0.8995], ["Al", 0.7697, 0.9428, 0.7604], ["N", 0.9581, 0.6019, 0.513], ["N", 0.1251, 0.727, 0.6937], ["Al", 0.0925, 0.8679, 0.9072], ["N", 0.64, 0.5906, 0.5218], ["N", 0.2842, 0.3409, 0.8015], ["O", 0.1561, 0.2534, 0.8994], ["O", 0.0355, 0.7505, 0.9443], ["N", 0.1266, 0.4277, 0.6858]]}, "structure_after_r2scan": {"lattice_angstrom": [[10.88, 0.0, 0.0], [0.0, 10.88, 0.0], [0.0, 0.0, 32.46]], "sites_fractional": [["Si", 0.0091, 0.0036, 0.4281], ["Si", 0.218, 0.2235, 0.417], ["Si", 0.9772, 0.4671, 0.4124], ["Si", 0.2778, 0.7945, 0.4309], ["Si", 0.4882, 0.9916, 0.4232], ["Si", 0.7495, 0.2946, 0.4297], ["Si", 0.5146, 0.5258, 0.4148], ["Si", 0.7242, 0.7359, 0.4214], ["Si", 0.1195, 0.3637, 0.3719], ["Si", 0.3755, 0.124, 0.378], ["Si", 0.1279, 0.8778, 0.379], ["Si", 0.3645, 0.6418, 0.379], ["Si", 0.6252, 0.3776, 0.375], ["Si", 0.8614, 0.1239, 0.3851], ["Si", 0.6182, 0.8775, 0.3781], ["Si", 0.8763, 0.6318, 0.3786], ["Si", 0.9883, 0.2373, 0.3357], ["Si", 0.2504, 0.0007, 0.3358], ["Si", 0.0042, 0.7513, 0.3364], ["Si", 0.2486, 0.5027, 0.3365], ["Si", 0.4995, 0.2483, 0.3357], ["Si", 0.7478, 0.0012, 0.3376], ["Si", 0.498, 0.7515, 0.3355], ["Si", 0.7544, 0.5033, 0.3355], ["Si", 0.125, 0.125, 0.2933], ["Si", 0.375, 0.375, 0.2933], ["Si", 0.125, 0.625, 0.2933], ["Si", 0.375, 0.875, 0.2933], ["Si", 0.625, 0.125, 0.2933], ["Si", 0.875, 0.375, 0.2933], ["Si", 0.625, 0.625, 0.2933], ["Si", 0.875, 0.875, 0.2933], ["Si", 0.0, 0.0, 0.2514], ["Si", 0.25, 0.25, 0.2514], ["Si", 0.0, 0.5, 0.2514], ["Si", 0.25, 0.75, 0.2514], ["Si", 0.5, 0.0, 0.2514], ["Si", 0.75, 0.25, 0.2514], ["Si", 0.5, 0.5, 0.2514], ["Si", 0.75, 0.75, 0.2514], ["Si", 0.125, 0.375, 0.2095], ["Si", 0.375, 0.125, 0.2095], ["Si", 0.125, 0.875, 0.2095], ["Si", 0.375, 0.625, 0.2095], ["Si", 0.625, 0.375, 0.2095], ["Si", 0.875, 0.125, 0.2095], ["Si", 0.625, 0.875, 0.2095], ["Si", 0.875, 0.625, 0.2095], ["Si", 0.0, 0.25, 0.1676], ["Si", 0.25, 0.0, 0.1676], ["Si", 0.0, 0.75, 0.1676], ["Si", 0.25, 0.5, 0.1676], ["Si", 0.5, 0.25, 0.1676], ["Si", 0.75, 0.0, 0.1676], ["Si", 0.5, 0.75, 0.1676], ["Si", 0.75, 0.5, 0.1676], ["Si", 0.125, 0.125, 0.1257], ["Si", 0.375, 0.375, 0.1257], ["Si", 0.125, 0.625, 0.1257], ["Si", 0.375, 0.875, 0.1257], ["Si", 0.625, 0.125, 0.1257], ["Si", 0.875, 0.375, 0.1257], ["Si", 0.625, 0.625, 0.1257], ["Si", 0.875, 0.875, 0.1257], ["Si", 0.0017, 0.995, 0.082], ["Si", 0.2541, 0.2511, 0.0848], ["Si", 0.9947, 0.5036, 0.0842], ["Si", 0.2548, 0.7495, 0.0819], ["Si", 0.5019, 0.9951, 0.0849], ["Si", 0.7535, 0.2484, 0.0847], ["Si", 0.4938, 0.5064, 0.0826], ["Si", 0.7553, 0.7456, 0.0806], ["Si", 0.1321, 0.3869, 0.0468], ["Si", 0.378, 0.1206, 0.0446], ["Si", 0.1287, 0.8678, 0.0389], ["Si", 0.3774, 0.6318, 0.035], ["Si", 0.6219, 0.3734, 0.0469], ["Si", 0.8766, 0.1258, 0.0413], ["Si", 0.6232, 0.8735, 0.0419], ["Si", 0.8813, 0.6196, 0.0348], ["Si", 0.0318, 0.2415, 0.0067], ["Si", 0.2399, 0.0209, 0.0012], ["Si", 0.0575, 0.7016, 0.9954], ["Si", 0.2124, 0.5299, 0.9984], ["Si", 0.5173, 0.2313, 0.0045], ["Si", 0.7322, 0.0134, 0.0006], ["Si", 0.5335, 0.7411, 0.9882], ["Si", 0.7173, 0.5053, 0.999], ["Al", 0.3331, 0.3988, 0.4836], ["O", 0.2269, 0.5041, 0.5104], ["Al", 0.8736, 0.9074, 0.8436], ["N", 0.9223, 0.8964, 0.7214], ["O", 0.6813, 0.847, 0.7143], ["O", 0.644, 0.1806, 0.8366], ["O", 0.6441, 0.5868, 0.7189], ["Al", 0.7233, 0.6095, 0.6207], ["Al", 0.2611, 0.2401, 0.6142], ["O", 0.5903, 0.9843, 0.6037], ["O", 0.3741, 0.3516, 0.8818], ["Al", 0.0701, 0.0916, 0.8617], ["Al", 0.1021, 0.2328, 0.6936], ["Al", 0.635, 0.5511, 0.9223], ["Al", 0.5124, 0.8028, 0.7916], ["N", 0.2238, 0.9976, 0.521], ["N", 0.7317, 0.6822, 0.8994], ["Al", 0.8083, 0.3954, 0.5733], ["Al", 0.2981, 0.9863, 0.6606], ["Al", 0.9441, 0.4276, 0.492], ["N", 0.5945, 0.489, 0.6371], ["N", 0.7622, 0.7787, 0.4684], ["N", 0.7318, 0.421, 0.9528], ["N", 0.3314, 0.5791, 0.8329], ["Al", 0.5658, 0.433, 0.5022], ["N", 0.4234, 0.3748, 0.5322], ["Al", 0.4128, 0.005, 0.728], ["Al", 0.389, 0.4028, 0.9348], ["Al", 0.9384, 0.4401, 0.8403], ["Al", 0.0923, 0.5451, 0.7182], ["O", 0.0734, 0.487, 0.8119], ["Al", 0.0102, 0.722, 0.6492], ["Al", 0.3879, 0.9471, 0.5112], ["Al", 0.1952, 0.1216, 0.4852], ["N", 0.3076, 0.5577, 0.6574], ["Al", 0.2351, 0.48, 0.8001], ["Al", 0.5988, 0.9839, 0.5488], ["O", 0.8949, 0.3226, 0.6144], ["Al", 0.5987, 0.1067, 0.4786], ["N", 0.8304, 0.6824, 0.6615], ["N", 0.2939, 0.8889, 0.7099], ["Al", 0.7981, 0.1794, 0.8562], ["Al", 0.684, 0.8444, 0.9197], ["N", 0.6233, 0.4698, 0.8605], ["Al", 0.8518, 0.0346, 0.9194], ["Al", 0.2198, 0.7246, 0.5854], ["Al", 0.629, 0.0677, 0.6508], ["N", 0.2623, 0.2615, 0.4661], ["O", 0.6257, 0.6222, 0.4227], ["Al", 0.6126, 0.4045, 0.6914], ["Al", 0.9194, 0.184, 0.788], ["N", 0.7429, 0.9606, 0.8768], ["N", 0.7986, 0.2062, 0.9134], ["N", 0.4882, 0.8457, 0.5456], ["Al", 0.7045, 0.6143, 0.8445], ["Al", 0.4511, 0.5916, 0.6289], ["Al", 0.9493, 0.0619, 0.7229], ["N", 0.6631, 0.2939, 0.5642], ["N", 0.1233, 0.1067, 0.4342], ["Al", 0.9011, 0.6481, 0.8872], ["N", 0.2168, 0.099, 0.8349], ["Al", 0.4479, 0.4955, 0.8632], ["Al", 0.3014, 0.4672, 0.558], ["Al", 0.5192, 0.8352, 0.6069], ["Al", 0.0177, 0.2662, 0.5798], ["Al", 0.8705, 0.3588, 0.9289], ["O", 0.819, 0.0889, 0.7563], ["N", 0.4723, 0.0434, 0.676], ["O", 0.6047, 0.6728, 0.8055], ["O", 0.827, 0.5518, 0.5842], ["Al", 0.3016, 0.7234, 0.6811], ["Al", 0.5611, 0.7361, 0.7033], ["Al", 0.5272, 0.6748, 0.5467], ["Al", 0.8331, 0.9001, 0.5004], ["N", 0.1308, 0.7399, 0.7851], ["Al", 0.3206, 0.9644, 0.8444], ["O", 0.618, 0.7082, 0.5944], ["Al", 0.1426, 0.9651, 0.5738], ["N", 0.8423, 0.312, 0.8198], ["Al", 0.6015, 0.0184, 0.8452], ["Al", 0.7836, 0.6608, 0.5099], ["Al", 0.7655, 0.2111, 0.524], ["N", 0.3744, 0.1348, 0.7571], ["N", 0.4862, 0.0918, 0.5228], ["Al", 0.2997, 0.4454, 0.6993], ["N", 0.868, 0.3902, 0.4411], ["O", 0.6428, 0.1428, 0.9874], ["O", 0.6122, 0.9359, 0.7926], ["O", 0.2362, 0.5136, 0.7454], ["O", 0.253, 0.8986, 0.6139], ["Al", 0.589, 0.3265, 0.6158], ["N", 0.0835, 0.6299, 0.6072], ["N", 0.4314, 0.2465, 0.6112], ["Al", 0.4295, 0.2954, 0.763], ["O", 0.9682, 0.7967, 0.8735], ["N", 0.1846, 0.743, 0.4682], ["Al", 0.2803, 0.252, 0.8538], ["O", 0.9951, 0.3187, 0.963], ["N", 0.7793, 0.9394, 0.9586], ["Al", 0.9447, 0.0381, 0.6336], ["N", 0.6245, 0.6173, 0.9805], ["Al", 0.8307, 0.279, 0.664], ["N", 0.2358, 0.4492, 0.9534], ["N", 0.9278, 0.0806, 0.8344], ["Al", 0.1163, 0.867, 0.4999], ["N", 0.5627, 0.3982, 0.7762], ["O", 0.9756, 0.8779, 0.638], ["N", 0.7317, 0.0377, 0.5155], ["O", 0.7793, 0.9955, 0.6512], ["Al", 0.2818, 0.791, 0.7584], ["Al", 0.2607, 0.7329, 0.8354], ["N", 0.2439, 0.8404, 0.8809], ["N", 0.6615, 0.2382, 0.6588], ["O", 0.8452, 0.7847, 0.5433], ["N", 0.9104, 0.3115, 0.5332], ["N", 0.1031, 0.8046, 0.5525], ["N", 0.9812, 0.9432, 0.4754], ["N", 0.3815, 0.9013, 0.4514], ["N", 0.9529, 0.1596, 0.6757], ["N", 0.4633, 0.4598, 0.4567], ["O", 0.071, 0.4836, 0.4524], ["Al", 0.8136, 0.5749, 0.7078], ["N", 0.8685, 0.5929, 0.8334], ["Al", 0.9915, 0.6305, 0.7965], ["N", 0.1355, 0.1381, 0.9906], ["N", 0.9469, 0.6074, 0.7415], ["Al", 0.657, 0.2612, 0.943], ["Al", 0.1564, 0.1017, 0.9364], ["N", 0.0476, 0.0992, 0.5903], ["Al", 0.4172, 0.2058, 0.6721], ["N", 0.6733, 0.2646, 0.4757], ["N", 0.0663, 0.1698, 0.7514], ["N", 0.5213, 0.8256, 0.9444], ["N", 0.2819, 0.994, 0.9513], ["Al", 0.6608, 0.3486, 0.8203], ["N", 0.4385, 0.3481, 0.7042], ["Al", 0.2216, 0.1668, 0.7801], ["Al", 0.5453, 0.5663, 0.7665], ["N", 0.4448, 0.7027, 0.7445], ["N", 0.3686, 0.621, 0.5762], ["N", 0.4657, 0.7521, 0.6549], ["N", 0.3569, 0.8517, 0.8042], ["N", 0.242, 0.1575, 0.6636], ["Al", 0.1149, 0.602, 0.4869], ["O", 0.4699, 0.5364, 0.9177], ["N", 0.0301, 0.0153, 0.9112], ["Al", 0.8207, 0.8538, 0.6772], ["N", 0.4606, 0.9934, 0.8734], ["Al", 0.4837, 0.2343, 0.5543], ["O", 0.8427, 0.8361, 0.798], ["Al", 0.1554, 0.4906, 0.6332], ["Al", 0.1066, 0.387, 0.9251], ["Al", 0.0289, 0.7737, 0.7363], ["O", 0.7886, 0.4143, 0.6945], ["Al", 0.9726, 0.682, 0.5612], ["N", 0.4934, 0.2908, 0.9572], ["Al", 0.3916, 0.9086, 0.9178], ["N", 0.1761, 0.3669, 0.5902], ["N", 0.9718, 0.462, 0.8978], ["Al", 0.768, 0.9207, 0.7597], ["N", 0.9561, 0.5878, 0.5121], ["N", 0.124, 0.7018, 0.6925], ["Al", 0.0914, 0.8493, 0.9073], ["N", 0.6386, 0.5741, 0.5197], ["N", 0.286, 0.319, 0.8008], ["O", 0.1528, 0.2398, 0.8981], ["O", 0.0444, 0.7419, 0.9467], ["N", 0.1253, 0.404, 0.684]]}, "definitions": "The barrier for holes is the channel's valence edge less the insulator's, and that for electrons is the insulator's conduction edge less the channel's. By our own rule, the glass's valence edge passes over one filled level for every 20 anions, which in oxides usually puts it 0.2 to 0.7 eV under the highest, and with nitrogen can put it further. Its conduction edge passes over up to as many empty levels that are spread over fewer than ten atoms.", "run_times": ["r²SCAN and HSE06 on the channel's crystal in our DFT code (8 atoms): 26 s on 16 vCPUs (Intel Xeon).", "melt, quench and vibrations of the glass with PET-MAD, 6 runs (135 atoms): 2,981 to 3,969 s each on 4 vCPUs (AMD EPYC).", "r²SCAN relaxation of the glass in our DFT code, 6 runs (135 atoms): 101 to 313 s each on 16 vCPUs (AMD EPYC, Intel Xeon).", "levels of the glass in our DFT code, once with HSE06 and twice with dielectric-dependent PBE0, 6 runs (135 atoms): 125 to 267 s each on 16 vCPUs (AMD EPYC).", "melt and quench of the insulator on the channel with PET-MAD, 10 runs (256 atoms): 643 to 3,160 s each on 16 vCPUs (AMD EPYC, Intel Xeon).", "r²SCAN relaxation of the stack in our DFT code, 10 runs (256 atoms): 83 to 354 s each on 16 vCPUs (AMD EPYC, Intel Xeon)."]}